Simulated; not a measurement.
{"material": "amorphous Al₀.₇Sc₀.₃O₁.₅ on GaN", "family": "amorphous insulators on GaN and silicon carbide", "design": {"channel": "GaN", "host": "Al", "guest": "Sc", "share": 0.3, "nitrogen": 0}, "what": "one periodic stack of amorphous Al₀.₇Sc₀.₃O₁.₅ and GaN(0001), with two interfaces", "formula": "Al35Ga120Sc15H18N120O84", "method": "Quenched from the melt with the learned potential PET-MAD, and partly relaxed in r²SCAN with the channel's inner planes held. The barriers use this stack's line-up, HSE06 edges for the channel, and dielectric-dependent PBE0 edges for the vibrating glass. The channel is two mirrored halves, whose backs are capped with hydrogen and face each other across a gap.", "check_against_measurements": {"summary": "Barriers for holes were compared with 18 photoemission values from three groups, mostly of simple oxides on GaN. A change of insulator within one group's values was 0.63 eV off, against 1.03 eV for predicting no change, but among the metal oxides alone it was hardly better than predicting no change. Barriers for electrons failed the same check (1.6 eV off, no better than no change), and oxynitrides, the interface's own dipole and the other properties are unchecked.", "properties": {"barrier for holes": {"bar": "missed, with an error in a change of 0.63 eV, where 0.5 was allowed and predicting no change gives 1.03", "least_change_taken_as_resolved": "0.65 eV"}}, "failed": {"barrier for electrons": "an error in a change of 1.63 eV, against a bar of 0.50 and 1.60 for predicting no change"}}, "known_limit": "Against 12 measured cases on GaN and SiC, ten of this method's conduction edges were within about 0.8 eV, as often high as low. MgO's was about 3 eV too low, and that of an oxide of Al and Ti 1.5 eV too high. So a change in the barrier for electrons between insulators was no better than predicting none.", "caveats": ["By our own rule, a cell is partly crystallised if its cations' strongest Bragg peak is over half a perfect crystal's. Glassy ones have 0.15 to 0.4 of it, and some lie between.", "The hybrid's gaps of these glasses can miss those of real films by about 2 eV either way. Silica's is 9.9 eV against a measured 8.9 (Afanas'ev and Stesmans, 2000), and MgO's barriers on GaN are 2.3 eV for holes and 0.1 for electrons, against a measured 1.2 and 2.8 (Supardan and colleagues, 2019)."], "against_photoemission": "This very pair wasn't compared. In the check's Al₂O₃ on GaN, the insulator's conduction edge over the channel's valence edge is 0.13 eV above the median of 3 series of measurements (whose values span 0.8 eV), and the barrier for holes is within 0.1 eV of the median of 2 series of measurements (whose values span 0.8 eV). This design may miss by another amount.", "quench_ps": 13.8, "partly_crystallised": false, "strongest_bragg_peak_of_the_cations": 0.248, "barriers_ev": {"electrons": 2.089, "holes": 1.536}, "r2scan_gap_at_one_k_point_ev": 2.252, "largest_force_left_ev_angstrom": 0.07, "structure_from_learned_potential": {"lattice_angstrom": [[9.567, 5.524, 0.0], [-9.567, 5.524, 0.0], [0.0, 0.0, 45.405]], "sites_fractional": [["Ga", 0.9937, 0.4872, 0.6183], ["Ga", 0.1646, 0.8266, 0.6179], ["Ga", 0.9996, 0.9919, 0.6196], ["Ga", 0.1653, 0.3303, 0.6169], ["Ga", 0.3323, 0.6656, 0.6164], ["Ga", 0.3327, 0.1599, 0.6148], ["Ga", 0.4946, 0.4933, 0.6182], ["Ga", 0.6612, 0.8317, 0.6191], ["Ga", 0.4968, 0.9939, 0.6185], ["Ga", 0.6597, 0.3253, 0.6144], ["Ga", 0.8351, 0.6621, 0.6167], ["Ga", 0.8289, 0.1605, 0.6181], ["N", 0.1574, 0.6563, 0.6038], ["N", 0.3315, 0.993, 0.6033], ["N", 0.1637, 0.1612, 0.6044], ["N", 0.3318, 0.4967, 0.6036], ["N", 0.4999, 0.8326, 0.6026], ["N", 0.4955, 0.3299, 0.6022], ["N", 0.6635, 0.663, 0.6057], ["N", 0.8339, 0.9951, 0.6054], ["N", 0.6636, 0.1598, 0.6027], ["N", 0.8309, 0.4929, 0.6034], ["N", 0.9997, 0.829, 0.6032], ["N", 0.997, 0.3243, 0.6035], ["Ga", 0.1651, 0.6652, 0.5609], ["Ga", 0.3335, 0.9984, 0.5604], ["Ga", 0.1654, 0.1655, 0.5609], ["Ga", 0.3334, 0.4999, 0.5606], ["Ga", 0.5006, 0.8341, 0.5605], ["Ga", 0.4995, 0.3335, 0.5597], ["Ga", 0.666, 0.6666, 0.5615], ["Ga", 0.8336, 0.9992, 0.5616], ["Ga", 0.6662, 0.1649, 0.5603], ["Ga", 0.8339, 0.4995, 0.5604], ["Ga", 0.0005, 0.8334, 0.5607], ["Ga", 0.9994, 0.3322, 0.5606], ["N", 0.0, 0.5, 0.5466], ["N", 0.1667, 0.8333, 0.5466], ["N", 0.0, 0.0, 0.5466], ["N", 0.1667, 0.3333, 0.5466], ["N", 0.3333, 0.6667, 0.5466], ["N", 0.3333, 0.1667, 0.5466], ["N", 0.5, 0.5, 0.5466], ["N", 0.6667, 0.8333, 0.5466], ["N", 0.5, 0.0, 0.5466], ["N", 0.6667, 0.3333, 0.5466], ["N", 0.8333, 0.6667, 0.5466], ["N", 0.8333, 0.1667, 0.5466], ["Ga", 0.0, 0.5, 0.5035], ["Ga", 0.1667, 0.8333, 0.5035], ["Ga", 0.0, 0.0, 0.5035], ["Ga", 0.1667, 0.3333, 0.5035], ["Ga", 0.3333, 0.6667, 0.5035], ["Ga", 0.3333, 0.1667, 0.5035], ["Ga", 0.5, 0.5, 0.5035], ["Ga", 0.6667, 0.8333, 0.5035], ["Ga", 0.5, 0.0, 0.5035], ["Ga", 0.6667, 0.3333, 0.5035], ["Ga", 0.8333, 0.6667, 0.5035], ["Ga", 0.8333, 0.1667, 0.5035], ["N", 0.1667, 0.6667, 0.4894], ["N", 0.3333, 1.0, 0.4894], ["N", 0.1667, 0.1667, 0.4894], ["N", 0.3333, 0.5, 0.4894], ["N", 0.5, 0.8333, 0.4894], ["N", 0.5, 0.3333, 0.4894], ["N", 0.6667, 0.6667, 0.4894], ["N", 0.8333, 1.0, 0.4894], ["N", 0.6667, 0.1667, 0.4894], ["N", 0.8333, 0.5, 0.4894], ["N", 0.0, 0.8333, 0.4894], ["N", 1.0, 0.3333, 0.4894], ["Ga", 0.1667, 0.6667, 0.4463], ["Ga", 0.3333, 1.0, 0.4463], ["Ga", 0.1667, 0.1667, 0.4463], ["Ga", 0.3333, 0.5, 0.4463], ["Ga", 0.5, 0.8333, 0.4463], ["Ga", 0.5, 0.3333, 0.4463], ["Ga", 0.6667, 0.6667, 0.4463], ["Ga", 0.8333, 1.0, 0.4463], ["Ga", 0.6667, 0.1667, 0.4463], ["Ga", 0.8333, 0.5, 0.4463], ["Ga", 0.0, 0.8333, 0.4463], ["Ga", 1.0, 0.3333, 0.4463], ["N", 0.0, 0.5, 0.4322], ["N", 0.1667, 0.8333, 0.4322], ["N", 0.0, 0.0, 0.4322], ["N", 0.1667, 0.3333, 0.4322], ["N", 0.3333, 0.6667, 0.4322], ["N", 0.3333, 0.1667, 0.4322], ["N", 0.5, 0.5, 0.4322], ["N", 0.6667, 0.8333, 0.4322], ["N", 0.5, 0.0, 0.4322], ["N", 0.6667, 0.3333, 0.4322], ["N", 0.8333, 0.6667, 0.4322], ["N", 0.8333, 0.1667, 0.4322], ["Ga", 0.0, 0.5, 0.3891], ["Ga", 0.1667, 0.8333, 0.3891], ["Ga", 0.0, 0.0, 0.3891], ["Ga", 0.1667, 0.3333, 0.3891], ["Ga", 0.3333, 0.6667, 0.3891], ["Ga", 0.3333, 0.1667, 0.3891], ["Ga", 0.5, 0.5, 0.3891], ["Ga", 0.6667, 0.8333, 0.3891], ["Ga", 0.5, 0.0, 0.3891], ["Ga", 0.6667, 0.3333, 0.3891], ["Ga", 0.8333, 0.6667, 0.3891], ["Ga", 0.8333, 0.1667, 0.3891], ["N", 0.1667, 0.6667, 0.375], ["N", 0.3333, 1.0, 0.375], ["N", 0.1667, 0.1667, 0.375], ["N", 0.3333, 0.5, 0.375], ["N", 0.5, 0.8333, 0.375], ["N", 0.5, 0.3333, 0.375], ["N", 0.6667, 0.6667, 0.375], ["N", 0.8333, 1.0, 0.375], ["N", 0.6667, 0.1667, 0.375], ["N", 0.8333, 0.5, 0.375], ["N", 0.0, 0.8333, 0.375], ["N", 1.0, 0.3333, 0.375], ["H", 0.3333, 1.0, 0.3526], ["H", 0.1667, 0.1667, 0.3526], ["H", 0.3333, 0.5, 0.3526], ["H", 0.5, 0.8333, 0.3526], ["H", 0.6667, 0.6667, 0.3526], ["H", 0.6667, 0.1667, 0.3526], ["H", 0.8333, 0.5, 0.3526], ["H", 0.0, 0.8333, 0.3526], ["H", 1.0, 0.3333, 0.3526], ["Ga", 0.0005, 0.5001, 0.0006], ["Ga", 0.1703, 0.8329, 0.0028], ["Ga", 0.003, 0.9989, 0.0006], ["Ga", 0.1708, 0.3345, 0.0015], ["Ga", 0.3387, 0.6614, 0.9971], ["Ga", 0.3412, 0.1643, 0.0012], ["Ga", 0.5023, 0.4944, 0.0016], ["Ga", 0.6685, 0.8321, 0.9984], ["Ga", 0.4986, 0.9902, 0.9979], ["Ga", 0.6758, 0.3354, 1.0], ["Ga", 0.8403, 0.669, 0.0013], ["Ga", 0.8382, 0.1649, 0.9988], ["N", 0.1718, 0.6633, 0.0128], ["N", 0.3394, 0.9981, 0.0153], ["N", 0.1723, 0.1665, 0.0133], ["N", 0.3381, 0.4992, 0.0149], ["N", 0.5014, 0.8279, 0.0136], ["N", 0.507, 0.3308, 0.0153], ["N", 0.6697, 0.6658, 0.0129], ["N", 0.8346, 0.9985, 0.0138], ["N", 0.6682, 0.1619, 0.0116], ["N", 0.8373, 0.5013, 0.0152], ["N", 0.0035, 0.8343, 0.016], ["N", 0.0006, 0.3324, 0.0144], ["Ga", 0.168, 0.6657, 0.0567], ["Ga", 0.335, 0.0001, 0.0576], ["Ga", 0.1675, 0.1665, 0.057], ["Ga", 0.3341, 0.5008, 0.0574], ["Ga", 0.4999, 0.8324, 0.0564], ["Ga", 0.5011, 0.333, 0.0576], ["Ga", 0.6672, 0.6673, 0.0567], ["Ga", 0.833, 0.9997, 0.0568], ["Ga", 0.6664, 0.1653, 0.056], ["Ga", 0.8337, 0.5, 0.0577], ["Ga", 0.0003, 0.8336, 0.058], ["Ga", 0.9995, 0.3329, 0.0572], ["N", 0.0, 0.5, 0.0713], ["N", 0.1667, 0.8333, 0.0713], ["N", 0.0, 0.0, 0.0713], ["N", 0.1667, 0.3333, 0.0713], ["N", 0.3333, 0.6667, 0.0713], ["N", 0.3333, 0.1667, 0.0713], ["N", 0.5, 0.5, 0.0713], ["N", 0.6667, 0.8333, 0.0713], ["N", 0.5, 0.0, 0.0713], ["N", 0.6667, 0.3333, 0.0713], ["N", 0.8333, 0.6667, 0.0713], ["N", 0.8333, 0.1667, 0.0713], ["Ga", 0.0, 0.5, 0.1144], ["Ga", 0.1667, 0.8333, 0.1144], ["Ga", 0.0, 0.0, 0.1144], ["Ga", 0.1667, 0.3333, 0.1144], ["Ga", 0.3333, 0.6667, 0.1144], ["Ga", 0.3333, 0.1667, 0.1144], ["Ga", 0.5, 0.5, 0.1144], ["Ga", 0.6667, 0.8333, 0.1144], ["Ga", 0.5, 0.0, 0.1144], ["Ga", 0.6667, 0.3333, 0.1144], ["Ga", 0.8333, 0.6667, 0.1144], ["Ga", 0.8333, 0.1667, 0.1144], ["N", 0.1667, 0.6667, 0.1285], ["N", 0.3333, 1.0, 0.1285], ["N", 0.1667, 0.1667, 0.1285], ["N", 0.3333, 0.5, 0.1285], ["N", 0.5, 0.8333, 0.1285], ["N", 0.5, 0.3333, 0.1285], ["N", 0.6667, 0.6667, 0.1285], ["N", 0.8333, 1.0, 0.1285], ["N", 0.6667, 0.1667, 0.1285], ["N", 0.8333, 0.5, 0.1285], ["N", 0.0, 0.8333, 0.1285], ["N", 1.0, 0.3333, 0.1285], ["Ga", 0.1667, 0.6667, 0.1716], ["Ga", 0.3333, 1.0, 0.1716], ["Ga", 0.1667, 0.1667, 0.1716], ["Ga", 0.3333, 0.5, 0.1716], ["Ga", 0.5, 0.8333, 0.1716], ["Ga", 0.5, 0.3333, 0.1716], ["Ga", 0.6667, 0.6667, 0.1716], ["Ga", 0.8333, 1.0, 0.1716], ["Ga", 0.6667, 0.1667, 0.1716], ["Ga", 0.8333, 0.5, 0.1716], ["Ga", 0.0, 0.8333, 0.1716], ["Ga", 1.0, 0.3333, 0.1716], ["N", 0.0, 0.5, 0.1857], ["N", 0.1667, 0.8333, 0.1857], ["N", 0.0, 0.0, 0.1857], ["N", 0.1667, 0.3333, 0.1857], ["N", 0.3333, 0.6667, 0.1857], ["N", 0.3333, 0.1667, 0.1857], ["N", 0.5, 0.5, 0.1857], ["N", 0.6667, 0.8333, 0.1857], ["N", 0.5, 0.0, 0.1857], ["N", 0.6667, 0.3333, 0.1857], ["N", 0.8333, 0.6667, 0.1857], ["N", 0.8333, 0.1667, 0.1857], ["Ga", 0.0, 0.5, 0.2288], ["Ga", 0.1667, 0.8333, 0.2288], ["Ga", 0.0, 0.0, 0.2288], ["Ga", 0.1667, 0.3333, 0.2288], ["Ga", 0.3333, 0.6667, 0.2288], ["Ga", 0.3333, 0.1667, 0.2288], ["Ga", 0.5, 0.5, 0.2288], ["Ga", 0.6667, 0.8333, 0.2288], ["Ga", 0.5, 0.0, 0.2288], ["Ga", 0.6667, 0.3333, 0.2288], ["Ga", 0.8333, 0.6667, 0.2288], ["Ga", 0.8333, 0.1667, 0.2288], ["N", 0.1667, 0.6667, 0.2429], ["N", 0.3333, 1.0, 0.2429], ["N", 0.1667, 0.1667, 0.2429], ["N", 0.3333, 0.5, 0.2429], ["N", 0.5, 0.8333, 0.2429], ["N", 0.5, 0.3333, 0.2429], ["N", 0.6667, 0.6667, 0.2429], ["N", 0.8333, 1.0, 0.2429], ["N", 0.6667, 0.1667, 0.2429], ["N", 0.8333, 0.5, 0.2429], ["N", 0.0, 0.8333, 0.2429], ["N", 1.0, 0.3333, 0.2429], ["H", 0.3333, 1.0, 0.2654], ["H", 0.1667, 0.1667, 0.2654], ["H", 0.3333, 0.5, 0.2654], ["H", 0.5, 0.8333, 0.2654], ["H", 0.6667, 0.6667, 0.2654], ["H", 0.6667, 0.1667, 0.2654], ["H", 0.8333, 0.5, 0.2654], ["H", 0.0, 0.8333, 0.2654], ["H", 1.0, 0.3333, 0.2654], ["Sc", 0.6706, 0.5099, 0.6821], ["O", 0.1723, 0.8642, 0.9634], ["Al", 0.0835, 0.2716, 0.8897], ["O", 0.2644, 0.5967, 0.7594], ["Sc", 0.8428, 0.0042, 0.9337], ["Al", 0.9211, 0.8019, 0.6818], ["O", 0.5121, 0.0237, 0.6592], ["O", 0.803, 0.1648, 0.6589], ["O", 0.0159, 0.6666, 0.9139], ["O", 0.6725, 0.9346, 0.7106], ["O", 0.7152, 0.0694, 0.7679], ["O", 0.4471, 0.4503, 0.8611], ["O", 0.3962, 0.8164, 0.9055], ["Sc", 0.8914, 0.2456, 0.753], ["O", 0.9677, 0.4265, 0.6587], ["O", 0.4625, 0.6493, 0.7098], ["Al", 0.5197, 0.9964, 0.9011], ["O", 0.0694, 0.3005, 0.773], ["O", 0.8485, 0.1778, 0.8411], ["Al", 0.1885, 0.0103, 0.6811], ["O", 0.6789, 0.6361, 0.8734], ["Al", 0.7151, 0.6762, 0.9118], ["O", 0.3553, 0.9009, 0.761], ["Al", 0.97, 0.6443, 0.7813], ["O", 0.6456, 0.2337, 0.8106], ["Al", 0.7806, 0.7338, 0.8422], ["O", 0.4779, 0.4567, 0.6591], ["O", 0.8469, 0.6541, 0.657], ["Sc", 0.3003, 0.1558, 0.8954], ["O", 0.4786, 0.4458, 0.9619], ["O", 0.1872, 0.7755, 0.8627], ["O", 0.3677, 0.647, 0.9567], ["Sc", 0.0484, 0.8416, 0.8834], ["O", 0.6919, 0.3719, 0.9595], ["O", 0.3924, 0.1786, 0.8565], ["O", 0.9842, 0.9776, 0.9605], ["O", 0.2255, 0.2839, 0.9094], ["O", 0.2543, 0.2226, 0.8143], ["O", 0.3535, 0.5049, 0.807], ["O", 0.7923, 0.4456, 0.7005], ["O", 0.5219, 0.3156, 0.7045], ["O", 0.0879, 0.7701, 0.7561], ["O", 0.8432, 0.9163, 0.8429], ["Al", 0.4867, 0.6207, 0.874], ["Al", 0.5247, 0.3242, 0.9458], ["O", 0.6665, 0.3332, 0.8625], ["O", 0.5535, 0.7649, 0.8483], ["Al", 0.3113, 0.6421, 0.7215], ["O", 0.808, 0.3626, 0.7533], ["O", 0.0177, 0.9645, 0.6598], ["Al", 0.3271, 0.9884, 0.9434], ["O", 0.1684, 0.3695, 0.9619], ["Sc", 0.3764, 0.2149, 0.7383], ["Al", 0.4991, 0.8004, 0.9373], ["Al", 0.6143, 0.7682, 0.693], ["O", 0.6635, 0.974, 0.9097], ["Al", 0.6915, 0.6343, 0.7794], ["Sc", 0.1423, 0.6023, 0.893], ["O", 0.8822, 0.6839, 0.9613], ["Al", 0.3194, 0.3088, 0.6727], ["O", 0.1702, 0.5447, 0.6968], ["Al", 0.6986, 0.3665, 0.7829], ["O", 0.1701, 0.9639, 0.9173], ["O", 0.3002, 0.3416, 0.7497], ["O", 0.0609, 0.3997, 0.9096], ["O", 0.6432, 0.4724, 0.7648], ["Al", 0.2272, 0.7204, 0.6766], ["Al", 0.0128, 0.3501, 0.9468], ["Sc", 0.3872, 0.8056, 0.8526], ["Al", 0.6593, 0.0239, 0.6785], ["O", 0.1786, 0.3342, 0.6587], ["O", 0.1366, 0.2941, 0.8527], ["Al", 0.02, 0.8504, 0.9439], ["O", 0.7469, 0.7231, 0.6983], ["O", 0.3394, 0.6984, 0.6545], ["Al", 0.5325, 0.1635, 0.8435], ["Al", 0.2757, 0.7426, 0.7814], ["O", 0.2857, 0.7859, 0.7119], ["Al", 0.0475, 0.6586, 0.839], ["O", 0.9309, 0.7183, 0.8469], ["O", 0.535, 0.6536, 0.9134], ["O", 0.0044, 0.5049, 0.8579], ["O", 0.1207, 0.6768, 0.8038], ["O", 0.9297, 0.1079, 0.8945], ["Sc", 0.0335, 0.0943, 0.8321], ["Al", 0.492, 0.1563, 0.6801], ["Sc", 0.7294, 0.9152, 0.7515], ["O", 0.1793, 0.8353, 0.6584], ["Al", 0.0733, 0.3783, 0.6825], ["O", 0.6602, 0.1793, 0.7005], ["O", 0.313, 0.6042, 0.8713], ["Al", 0.26, 0.0719, 0.8274], ["O", 0.4136, 0.7814, 0.8068], ["O", 0.2187, 0.1877, 0.7007], ["O", 0.8783, 0.1807, 0.9576], ["O", 0.4558, 0.9381, 0.958], ["O", 0.9383, 0.9941, 0.7544], ["O", 0.4383, 0.0854, 0.9126], ["Sc", 0.1045, 0.177, 0.7374], ["Al", 0.7919, 0.3196, 0.6741], ["Sc", 0.8334, 0.3481, 0.8395], ["O", 0.6466, 0.3181, 0.655], ["O", 0.3439, 0.0445, 0.7047], ["O", 0.6497, 0.8628, 0.6588], ["O", 0.8751, 0.7373, 0.7789], ["O", 0.6486, 0.6333, 0.8166], ["O", 0.8575, 0.4918, 0.8029], ["Al", 0.6001, 0.4329, 0.8808], ["O", 0.3363, 0.1604, 0.6566], ["Al", 0.8654, 0.5412, 0.9393], ["O", 0.3917, 0.0276, 0.8171], ["Sc", 0.3453, 0.4598, 0.9351], ["Sc", 0.7562, 0.013, 0.8658], ["Al", 0.3061, 0.3724, 0.836], ["Sc", 0.5199, 0.0469, 0.7825], ["Al", 0.5111, 0.6862, 0.8098], ["O", 0.8805, 0.83, 0.9133], ["O", 0.0928, 0.9676, 0.8064], ["O", 0.6639, 0.8484, 0.9576], ["O", 0.1362, 0.0288, 0.8608], ["Al", 0.6702, 0.3154, 0.7263], ["O", 0.0693, 0.8701, 0.7052], ["O", 0.731, 0.5251, 0.914], ["Al", 0.2503, 0.4342, 0.7742], ["O", 0.385, 0.1607, 0.9614], ["O", 0.9703, 0.4766, 0.9592], ["O", 0.4794, 0.3402, 0.9097], ["Al", 0.2288, 0.8934, 0.7315], ["O", 0.5521, 0.0242, 0.862], ["O", 0.6058, 0.7348, 0.7729], ["O", 0.1973, 0.041, 0.7503], ["O", 0.5457, 0.2099, 0.7563], ["Al", 0.0373, 0.9105, 0.77], ["O", 0.9932, 0.26, 0.7132]]}, "structure_after_r2scan": {"lattice_angstrom": [[9.567, 5.524, 0.0], [-9.567, 5.524, 0.0], [0.0, 0.0, 45.405]], "sites_fractional": [["Ga", 0.9945, 0.4919, 0.6186], ["Ga", 0.1551, 0.8198, 0.6194], ["Ga", 0.0023, 0.9978, 0.6192], ["Ga", 0.1647, 0.3349, 0.6168], ["Ga", 0.3315, 0.6703, 0.6169], ["Ga", 0.3308, 0.1636, 0.6159], ["Ga", 0.4966, 0.4993, 0.6179], ["Ga", 0.6621, 0.8365, 0.6193], ["Ga", 0.4942, 0.9955, 0.6196], ["Ga", 0.6593, 0.3283, 0.6149], ["Ga", 0.8321, 0.664, 0.6154], ["Ga", 0.8276, 0.164, 0.6184], ["N", 0.1568, 0.6576, 0.6032], ["N", 0.3252, 0.992, 0.6054], ["N", 0.1649, 0.1668, 0.6041], ["N", 0.3321, 0.5015, 0.6038], ["N", 0.5001, 0.8364, 0.6029], ["N", 0.4947, 0.3324, 0.6026], ["N", 0.6627, 0.6677, 0.6049], ["N", 0.835, 0.9997, 0.6055], ["N", 0.661, 0.1614, 0.603], ["N", 0.8306, 0.4947, 0.6033], ["N", 0.998, 0.8321, 0.603], ["N", 0.9958, 0.3278, 0.6038], ["Ga", 0.1651, 0.6655, 0.5608], ["Ga", 0.3325, 0.9978, 0.5615], ["Ga", 0.1658, 0.1664, 0.5608], ["Ga", 0.3335, 0.5007, 0.5608], ["Ga", 0.5005, 0.8345, 0.5607], ["Ga", 0.4993, 0.3337, 0.56], ["Ga", 0.6657, 0.6674, 0.5612], ["Ga", 0.8338, 0.9999, 0.5617], ["Ga", 0.6657, 0.165, 0.5606], ["Ga", 0.8341, 0.4994, 0.5605], ["Ga", 0.0007, 0.8339, 0.5606], ["Ga", 0.9992, 0.3327, 0.5608], ["N", 0.0, 0.5, 0.5466], ["N", 0.1667, 0.8333, 0.5466], ["N", 0.0, 0.0, 0.5466], ["N", 0.1667, 0.3333, 0.5466], ["N", 0.3333, 0.6667, 0.5466], ["N", 0.3333, 0.1667, 0.5466], ["N", 0.5, 0.5, 0.5466], ["N", 0.6667, 0.8333, 0.5466], ["N", 0.5, 0.0, 0.5466], ["N", 0.6667, 0.3333, 0.5466], ["N", 0.8333, 0.6667, 0.5466], ["N", 0.8333, 0.1667, 0.5466], ["Ga", 0.0, 0.5, 0.5035], ["Ga", 0.1667, 0.8333, 0.5035], ["Ga", 0.0, 0.0, 0.5035], ["Ga", 0.1667, 0.3333, 0.5035], ["Ga", 0.3333, 0.6667, 0.5035], ["Ga", 0.3333, 0.1667, 0.5035], ["Ga", 0.5, 0.5, 0.5035], ["Ga", 0.6667, 0.8333, 0.5035], ["Ga", 0.5, 0.0, 0.5035], ["Ga", 0.6667, 0.3333, 0.5035], ["Ga", 0.8333, 0.6667, 0.5035], ["Ga", 0.8333, 0.1667, 0.5035], ["N", 0.1667, 0.6667, 0.4894], ["N", 0.3333, 1.0, 0.4894], ["N", 0.1667, 0.1667, 0.4894], ["N", 0.3333, 0.5, 0.4894], ["N", 0.5, 0.8333, 0.4894], ["N", 0.5, 0.3333, 0.4894], ["N", 0.6667, 0.6667, 0.4894], ["N", 0.8333, 1.0, 0.4894], ["N", 0.6667, 0.1667, 0.4894], ["N", 0.8333, 0.5, 0.4894], ["N", 0.0, 0.8333, 0.4894], ["N", 1.0, 0.3333, 0.4894], ["Ga", 0.1667, 0.6667, 0.4463], ["Ga", 0.3333, 1.0, 0.4463], ["Ga", 0.1667, 0.1667, 0.4463], ["Ga", 0.3333, 0.5, 0.4463], ["Ga", 0.5, 0.8333, 0.4463], ["Ga", 0.5, 0.3333, 0.4463], ["Ga", 0.6667, 0.6667, 0.4463], ["Ga", 0.8333, 1.0, 0.4463], ["Ga", 0.6667, 0.1667, 0.4463], ["Ga", 0.8333, 0.5, 0.4463], ["Ga", 0.0, 0.8333, 0.4463], ["Ga", 1.0, 0.3333, 0.4463], ["N", 0.0, 0.5, 0.4322], ["N", 0.1667, 0.8333, 0.4322], ["N", 0.0, 0.0, 0.4322], ["N", 0.1667, 0.3333, 0.4322], ["N", 0.3333, 0.6667, 0.4322], ["N", 0.3333, 0.1667, 0.4322], ["N", 0.5, 0.5, 0.4322], ["N", 0.6667, 0.8333, 0.4322], ["N", 0.5, 0.0, 0.4322], ["N", 0.6667, 0.3333, 0.4322], ["N", 0.8333, 0.6667, 0.4322], ["N", 0.8333, 0.1667, 0.4322], ["Ga", 0.0, 0.5, 0.3891], ["Ga", 0.1667, 0.8333, 0.3891], ["Ga", 0.0, 0.0, 0.3891], ["Ga", 0.1667, 0.3333, 0.3891], ["Ga", 0.3333, 0.6667, 0.3891], ["Ga", 0.3333, 0.1667, 0.3891], ["Ga", 0.5, 0.5, 0.3891], ["Ga", 0.6667, 0.8333, 0.3891], ["Ga", 0.5, 0.0, 0.3891], ["Ga", 0.6667, 0.3333, 0.3891], ["Ga", 0.8333, 0.6667, 0.3891], ["Ga", 0.8333, 0.1667, 0.3891], ["N", 0.1667, 0.6667, 0.375], ["N", 0.3333, 1.0, 0.375], ["N", 0.1667, 0.1667, 0.375], ["N", 0.3333, 0.5, 0.375], ["N", 0.5, 0.8333, 0.375], ["N", 0.5, 0.3333, 0.375], ["N", 0.6667, 0.6667, 0.375], ["N", 0.8333, 1.0, 0.375], ["N", 0.6667, 0.1667, 0.375], ["N", 0.8333, 0.5, 0.375], ["N", 0.0, 0.8333, 0.375], ["N", 1.0, 0.3333, 0.375], ["H", 0.3333, 1.0, 0.3526], ["H", 0.1667, 0.1667, 0.3526], ["H", 0.3333, 0.5, 0.3526], ["H", 0.5, 0.8333, 0.3526], ["H", 0.6667, 0.6667, 0.3526], ["H", 0.6667, 0.1667, 0.3526], ["H", 0.8333, 0.5, 0.3526], ["H", 0.0, 0.8333, 0.3526], ["H", 1.0, 0.3333, 0.3526], ["Ga", 0.9995, 0.5043, 0.0009], ["Ga", 0.1709, 0.8374, 0.0024], ["Ga", 0.0034, 0.0019, 0.0], ["Ga", 0.171, 0.3406, 0.0012], ["Ga", 0.3395, 0.6668, 0.997], ["Ga", 0.3396, 0.169, 0.0017], ["Ga", 0.5018, 0.4985, 0.0017], ["Ga", 0.6689, 0.8376, 0.9984], ["Ga", 0.499, 0.996, 0.9983], ["Ga", 0.6741, 0.3392, 0.9998], ["Ga", 0.8398, 0.6735, 0.0017], ["Ga", 0.8395, 0.1693, 0.999], ["N", 0.1719, 0.6675, 0.0127], ["N", 0.3393, 0.0026, 0.0154], ["N", 0.171, 0.1713, 0.0132], ["N", 0.3384, 0.5043, 0.0149], ["N", 0.5018, 0.833, 0.0137], ["N", 0.5066, 0.3348, 0.0155], ["N", 0.6693, 0.6703, 0.013], ["N", 0.836, 0.0026, 0.0138], ["N", 0.6693, 0.1669, 0.0116], ["N", 0.8361, 0.5047, 0.0153], ["N", 0.0045, 0.8382, 0.0159], ["N", 0.0011, 0.3372, 0.0146], ["Ga", 0.1682, 0.6665, 0.0565], ["Ga", 0.3349, 0.0005, 0.0576], ["Ga", 0.167, 0.1671, 0.0568], ["Ga", 0.334, 0.5014, 0.0573], ["Ga", 0.4999, 0.833, 0.0564], ["Ga", 0.5011, 0.3335, 0.0577], ["Ga", 0.667, 0.6678, 0.0567], ["Ga", 0.8333, 0.0002, 0.0567], ["Ga", 0.6666, 0.1661, 0.056], ["Ga", 0.8334, 0.5004, 0.0577], ["Ga", 0.0005, 0.8342, 0.0579], ["Ga", 0.9996, 0.3335, 0.0573], ["N", 0.0, 0.5, 0.0713], ["N", 0.1667, 0.8333, 0.0713], ["N", 0.0, 0.0, 0.0713], ["N", 0.1667, 0.3333, 0.0713], ["N", 0.3333, 0.6667, 0.0713], ["N", 0.3333, 0.1667, 0.0713], ["N", 0.5, 0.5, 0.0713], ["N", 0.6667, 0.8333, 0.0713], ["N", 0.5, 0.0, 0.0713], ["N", 0.6667, 0.3333, 0.0713], ["N", 0.8333, 0.6667, 0.0713], ["N", 0.8333, 0.1667, 0.0713], ["Ga", 0.0, 0.5, 0.1144], ["Ga", 0.1667, 0.8333, 0.1144], ["Ga", 0.0, 0.0, 0.1144], ["Ga", 0.1667, 0.3333, 0.1144], ["Ga", 0.3333, 0.6667, 0.1144], ["Ga", 0.3333, 0.1667, 0.1144], ["Ga", 0.5, 0.5, 0.1144], ["Ga", 0.6667, 0.8333, 0.1144], ["Ga", 0.5, 0.0, 0.1144], ["Ga", 0.6667, 0.3333, 0.1144], ["Ga", 0.8333, 0.6667, 0.1144], ["Ga", 0.8333, 0.1667, 0.1144], ["N", 0.1667, 0.6667, 0.1285], ["N", 0.3333, 1.0, 0.1285], ["N", 0.1667, 0.1667, 0.1285], ["N", 0.3333, 0.5, 0.1285], ["N", 0.5, 0.8333, 0.1285], ["N", 0.5, 0.3333, 0.1285], ["N", 0.6667, 0.6667, 0.1285], ["N", 0.8333, 1.0, 0.1285], ["N", 0.6667, 0.1667, 0.1285], ["N", 0.8333, 0.5, 0.1285], ["N", 0.0, 0.8333, 0.1285], ["N", 1.0, 0.3333, 0.1285], ["Ga", 0.1667, 0.6667, 0.1716], ["Ga", 0.3333, 1.0, 0.1716], ["Ga", 0.1667, 0.1667, 0.1716], ["Ga", 0.3333, 0.5, 0.1716], ["Ga", 0.5, 0.8333, 0.1716], ["Ga", 0.5, 0.3333, 0.1716], ["Ga", 0.6667, 0.6667, 0.1716], ["Ga", 0.8333, 1.0, 0.1716], ["Ga", 0.6667, 0.1667, 0.1716], ["Ga", 0.8333, 0.5, 0.1716], ["Ga", 0.0, 0.8333, 0.1716], ["Ga", 1.0, 0.3333, 0.1716], ["N", 0.0, 0.5, 0.1857], ["N", 0.1667, 0.8333, 0.1857], ["N", 0.0, 0.0, 0.1857], ["N", 0.1667, 0.3333, 0.1857], ["N", 0.3333, 0.6667, 0.1857], ["N", 0.3333, 0.1667, 0.1857], ["N", 0.5, 0.5, 0.1857], ["N", 0.6667, 0.8333, 0.1857], ["N", 0.5, 0.0, 0.1857], ["N", 0.6667, 0.3333, 0.1857], ["N", 0.8333, 0.6667, 0.1857], ["N", 0.8333, 0.1667, 0.1857], ["Ga", 0.0, 0.5, 0.2288], ["Ga", 0.1667, 0.8333, 0.2288], ["Ga", 0.0, 0.0, 0.2288], ["Ga", 0.1667, 0.3333, 0.2288], ["Ga", 0.3333, 0.6667, 0.2288], ["Ga", 0.3333, 0.1667, 0.2288], ["Ga", 0.5, 0.5, 0.2288], ["Ga", 0.6667, 0.8333, 0.2288], ["Ga", 0.5, 0.0, 0.2288], ["Ga", 0.6667, 0.3333, 0.2288], ["Ga", 0.8333, 0.6667, 0.2288], ["Ga", 0.8333, 0.1667, 0.2288], ["N", 0.1667, 0.6667, 0.2429], ["N", 0.3333, 1.0, 0.2429], ["N", 0.1667, 0.1667, 0.2429], ["N", 0.3333, 0.5, 0.2429], ["N", 0.5, 0.8333, 0.2429], ["N", 0.5, 0.3333, 0.2429], ["N", 0.6667, 0.6667, 0.2429], ["N", 0.8333, 1.0, 0.2429], ["N", 0.6667, 0.1667, 0.2429], ["N", 0.8333, 0.5, 0.2429], ["N", 0.0, 0.8333, 0.2429], ["N", 1.0, 0.3333, 0.2429], ["H", 0.3333, 1.0, 0.2654], ["H", 0.1667, 0.1667, 0.2654], ["H", 0.3333, 0.5, 0.2654], ["H", 0.5, 0.8333, 0.2654], ["H", 0.6667, 0.6667, 0.2654], ["H", 0.6667, 0.1667, 0.2654], ["H", 0.8333, 0.5, 0.2654], ["H", 0.0, 0.8333, 0.2654], ["H", 1.0, 0.3333, 0.2654], ["Sc", 0.6784, 0.5296, 0.6832], ["O", 0.1746, 0.87, 0.9631], ["Al", 0.0786, 0.2849, 0.89], ["O", 0.2749, 0.6254, 0.7602], ["Sc", 0.8473, 0.013, 0.9338], ["Al", 0.9525, 0.8072, 0.6782], ["O", 0.5109, 0.0347, 0.6601], ["O", 0.8033, 0.1757, 0.6589], ["O", 0.0133, 0.6821, 0.916], ["O", 0.6881, 0.9556, 0.7105], ["O", 0.7142, 0.0873, 0.7687], ["O", 0.4428, 0.4685, 0.8623], ["O", 0.4029, 0.8459, 0.9057], ["Sc", 0.8921, 0.2623, 0.754], ["O", 0.9736, 0.4381, 0.6598], ["O", 0.48, 0.6787, 0.7109], ["Al", 0.5298, 0.0254, 0.9022], ["O", 0.0736, 0.3291, 0.7739], ["O", 0.8487, 0.1953, 0.8414], ["Al", 0.1928, 0.0559, 0.6855], ["O", 0.6782, 0.6506, 0.8737], ["Al", 0.7167, 0.6891, 0.9119], ["O", 0.3565, 0.9206, 0.7608], ["Al", 0.9719, 0.6749, 0.7816], ["O", 0.649, 0.2569, 0.8107], ["Al", 0.7799, 0.7514, 0.8429], ["O", 0.4864, 0.4783, 0.6593], ["O", 0.8363, 0.6591, 0.6553], ["Sc", 0.2975, 0.1724, 0.896], ["O", 0.4752, 0.4516, 0.9622], ["O", 0.1829, 0.7889, 0.8635], ["O", 0.3722, 0.6624, 0.9566], ["Sc", 0.0494, 0.8633, 0.8824], ["O", 0.6864, 0.3772, 0.9593], ["O", 0.3928, 0.199, 0.8575], ["O", 0.9869, 0.9798, 0.9601], ["O", 0.2185, 0.296, 0.9102], ["O", 0.2539, 0.2468, 0.8153], ["O", 0.3515, 0.5308, 0.809], ["O", 0.7975, 0.4581, 0.7006], ["O", 0.5279, 0.3345, 0.705], ["O", 0.0869, 0.8029, 0.7564], ["O", 0.8429, 0.9335, 0.8438], ["Al", 0.4864, 0.6389, 0.8752], ["Al", 0.5185, 0.3273, 0.9451], ["O", 0.6651, 0.3517, 0.8628], ["O", 0.5519, 0.7847, 0.8504], ["Al", 0.3243, 0.6652, 0.7221], ["O", 0.808, 0.3786, 0.7538], ["O", 0.0353, 0.9809, 0.6591], ["Al", 0.3283, 0.9997, 0.9432], ["O", 0.1704, 0.3872, 0.9621], ["Sc", 0.385, 0.247, 0.74], ["Al", 0.5034, 0.8195, 0.9373], ["Al", 0.636, 0.789, 0.6936], ["O", 0.6668, 0.9921, 0.9106], ["Al", 0.6888, 0.6562, 0.7806], ["Sc", 0.1306, 0.6115, 0.8932], ["O", 0.8772, 0.6894, 0.9618], ["Al", 0.3291, 0.3351, 0.6727], ["O", 0.1834, 0.5502, 0.6984], ["Al", 0.7021, 0.3908, 0.7831], ["O", 0.1763, 0.9745, 0.9168], ["O", 0.3075, 0.3733, 0.7512], ["O", 0.0503, 0.4092, 0.9097], ["O", 0.639, 0.4927, 0.7667], ["Al", 0.2077, 0.7083, 0.6776], ["Al", 0.0118, 0.36, 0.947], ["Sc", 0.3866, 0.8244, 0.8566], ["Al", 0.6603, 0.0357, 0.6788], ["O", 0.1819, 0.3471, 0.6584], ["O", 0.1334, 0.3143, 0.8534], ["Al", 0.0208, 0.8482, 0.9428], ["O", 0.7665, 0.7403, 0.6979], ["O", 0.332, 0.7174, 0.6541], ["Al", 0.5321, 0.1845, 0.8435], ["Al", 0.2822, 0.767, 0.7828], ["O", 0.2767, 0.7942, 0.7113], ["Al", 0.0461, 0.6757, 0.8386], ["O", 0.9311, 0.7372, 0.8468], ["O", 0.5395, 0.6731, 0.9142], ["O", 0.0016, 0.522, 0.8576], ["O", 0.1228, 0.7024, 0.8034], ["O", 0.9286, 0.1197, 0.8945], ["Sc", 0.0311, 0.1143, 0.8325], ["Al", 0.4953, 0.1723, 0.6806], ["Sc", 0.7323, 0.935, 0.7525], ["O", 0.1105, 0.7742, 0.6591], ["Al", 0.0769, 0.3868, 0.6834], ["O", 0.6613, 0.1914, 0.7009], ["O", 0.3118, 0.6228, 0.8749], ["Al", 0.2611, 0.0971, 0.8276], ["O", 0.4163, 0.8085, 0.8089], ["O", 0.2282, 0.2233, 0.7021], ["O", 0.8839, 0.1886, 0.9582], ["O", 0.4594, 0.9525, 0.9583], ["O", 0.942, 0.0262, 0.7566], ["O", 0.4506, 0.1155, 0.9148], ["Sc", 0.112, 0.2067, 0.7402], ["Al", 0.7952, 0.3311, 0.6744], ["Sc", 0.8315, 0.365, 0.8393], ["O", 0.648, 0.3264, 0.6555], ["O", 0.347, 0.0674, 0.7057], ["O", 0.652, 0.8743, 0.6589], ["O", 0.8723, 0.7634, 0.7794], ["O", 0.6457, 0.6546, 0.8177], ["O", 0.8612, 0.5186, 0.8028], ["Al", 0.5948, 0.4479, 0.8808], ["O", 0.3387, 0.1809, 0.6579], ["Al", 0.8569, 0.5455, 0.94], ["O", 0.3941, 0.0566, 0.8167], ["Sc", 0.3487, 0.4743, 0.935], ["Sc", 0.754, 0.0294, 0.8661], ["Al", 0.3029, 0.3947, 0.837], ["Sc", 0.5213, 0.068, 0.7828], ["Al", 0.5112, 0.711, 0.8113], ["O", 0.8822, 0.842, 0.9129], ["O", 0.0937, 0.9916, 0.8071], ["O", 0.6674, 0.863, 0.958], ["O", 0.1362, 0.0504, 0.8616], ["Al", 0.6731, 0.327, 0.7262], ["O", 0.084, 0.8994, 0.7055], ["O", 0.7273, 0.5353, 0.9143], ["Al", 0.2546, 0.4629, 0.7755], ["O", 0.3779, 0.1683, 0.9619], ["O", 0.9639, 0.4818, 0.9596], ["O", 0.473, 0.3597, 0.9102], ["Al", 0.2319, 0.9112, 0.7309], ["O", 0.5539, 0.0479, 0.8629], ["O", 0.6043, 0.7583, 0.7745], ["O", 0.2013, 0.0764, 0.7512], ["O", 0.5481, 0.2303, 0.7565], ["Al", 0.0405, 0.9395, 0.7703], ["O", 0.9917, 0.274, 0.7141]]}, "definitions": "The barrier for holes is the channel's valence edge less the insulator's, and that for electrons is the insulator's conduction edge less the channel's. By our own rule, the glass's valence edge passes over one filled level for every 20 anions, which in oxides usually puts it 0.2 to 0.7 eV under the highest, and with nitrogen can put it further. Its conduction edge passes over up to as many empty levels that are spread over fewer than ten atoms.", "run_times": ["r²SCAN and HSE06 on the channel's crystal (4 atoms): 11 s on 16 vCPUs (Intel Xeon).", "melt, quench and vibrations of the glass with PET-MAD, 6 runs (115 atoms): 1,125 to 2,298 s each on 4 vCPUs (AMD EPYC, Intel Xeon).", "r²SCAN relaxation of the glass in the DFT code, 6 runs (115 atoms): 76 to 217 s each on 16 vCPUs (AMD EPYC, Intel Xeon).", "levels of the glass in the DFT code, once with HSE06 and twice with dielectric-dependent PBE0, 6 runs (115 atoms): 185 to 466 s each on 16 vCPUs (AMD EPYC, Intel Xeon).", "melt and quench of the insulator on the channel with PET-MAD, 10 runs (302 atoms): 669 to 1,725 s each on 16 vCPUs (AMD EPYC, Intel Xeon).", "r²SCAN relaxation of the stack in the DFT code, 10 runs (392 atoms): 335 to 822 s each on 16 vCPUs (AMD EPYC, Intel Xeon)."]}